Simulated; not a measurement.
{"formula": "Sr3FeRhO6", "space_group": "R-3c", "property": "magnetic ground state among collinear orders", "method": {"name": "r²SCAN+U (U = 2.5 eV on Fe)", "program": "dft", "known_error": "On oxides and halides with a U in our tests, it told rightly whether a magnet has a net moment or is an antiferromagnet in 158 of 184, missed measured ordered moments by 0.3 μB on average, and gave an order to 10 of 11 that really have none. Its competing phases and elements may have used any of our builds. Put on one zero, their energies agreed within 0.13 meV per atom in nine of ten, but about one magnetic run in fifty ended in another state."}, "notes": ["The moments are spins alone, and a site's is that within a sphere whose radius is about 0.4 of its atom's shortest bond.", "In our tests on oxides, the gap in r²SCAN with a U missed measured ones by 0.5 eV on average, and was about as often too wide as too narrow."], "caution": "Some of these results are doubtful; see the notes after them.", "structure": {"cell": {"a": 9.599, "c": 10.982}, "sites": [["Sr", "18e", 0.3702, 0, 0.25], ["Fe", "6a", 0, 0, 0.25], ["Rh", "6b", 0, 0, 0], ["O", "36f", 0.0198, 0.1704, 0.3786]], "relaxed_in": "r²SCAN+U (U = 2.5 eV on Fe)", "starting_structure": "a guess, made by putting other elements into another crystal's structure, and relaxing or resizing it with learned potentials"}, "values": {"magnetic_order": "ferromagnetic", "kind_of_order_is_decided_in_this_method": false, "net_moment_μB_per_formula_unit": 5.0, "magnetisation_T": 0.4, "site_moments_μB": {"Fe": 3.96, "Rh": 0.06, "O": 0.11}, "list_of_orders": [{"order": "spins opposed in all of the Fe–Fe pairs at 5.49 Å, 1/3 at 5.84 Å and 2/3 at 6.64 Å", "energy_meV_per_magnetic_atom": -0.8}, {"order": "spins opposed in half of the Fe–Fe pairs at 5.49 Å, half at 5.84 Å and 1/3 at 6.64 Å", "energy_meV_per_magnetic_atom": -0.4}, {"order": "spins opposed in none of the Fe–Fe pairs at 5.49 Å, 2/3 at 5.84 Å and 2/3 at 6.64 Å", "energy_meV_per_magnetic_atom": -0.3}, {"order": "spins opposed in half of the Fe–Fe pairs at 5.49 Å, half at 5.84 Å and all at 6.64 Å", "energy_meV_per_magnetic_atom": -0.1}, {"order": "parallel spins", "energy_meV_per_magnetic_atom": 0}]}, "ground_state": {"method": "r²SCAN+U", "program": "dft", "energy_above_hull_meV_per_atom": 0}, "notes_on_the_results": {"notes": ["By their coarse meshes of k-points, the list's energies can be several meV off.", "The magnetic order is undecided, since the lowest states are too close to rank with confidence. One of them has opposed spins and no net moment, and the values are for another.", "No state is clearly lower than this one, of those found from seven collinear starts. The list's distances and energies, per Fe, are from rougher runs with fewer k-points, on the structure relaxed from parallel spins. With the full k-points, and relaxed only where that promised a gain, the best other state lies 0.8 meV per Fe lower. That is so slight that parallel spins are shown by convention. The gap depends on the order: in r²SCAN+U and on the same k-points, another state, with opposed spins and no net moment, has a gap that is 0.13 eV wider. The list leaves out further states, from +0.4 up."]}}